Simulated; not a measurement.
{"series": "Monolayers of SnS's type, with Sn and S above, Pb and X below", "what_changes": "the element X", "about": "These values are gathered from the members' own records, and the series may have further members that aren't given here. A pair of members is compared in the methods that have both. The methods disagree on it if two put it in opposite orders, each by more than any stated margin, and it's otherwise too close to tell if one is within that margin. Signs are counted likewise. A percentage is null where the mean size is within the margin. Agreement between methods doesn't show that they're right.", "quantities": [{"quantity": "the size of the polarisation along x, in pC/m", "methods_and_checks": ["Plane-wave PAW DFT in VASP, for free-standing layers with static nuclei, each in its method's own structure. Any values in HSE06 or the RPA are instead single points on the r²SCAN+rVV10 structures. Each layer's type of structure is assumed, and it may never have been made in that form. The layer has two puckered planes, in a rectangular cell of 4 atoms. Its polar shift is the metals' along x (armchair), against the chalcogens that they face across the layer. The barrier is the top of the path over the polar form, with that form's lattice held. A free lattice could instead turn its polar axis by way of the form with the shift along the diagonal, which lies far lower. Polarisations, energies and gaps weren't checked against measurements. r²SCAN+rVV10's polar displacements are 21% off those measured in bulk crystals."], "members": [{"member": "PbSnSSe (Sn and S above, Pb and Se below)", "note": "In r²SCAN+rVV10 another form lies lower.", "r²SCAN+rVV10": 243.0, "r²SCAN": 267.0, "PBEsol": 182.0, "LDA": 179.0, "HSE06": 241.0}, {"member": "PbSnS₂ (Sn and S above, Pb and S below)", "note": "Its own record lists a doubt.", "r²SCAN+rVV10": 214.0, "r²SCAN": 249.0, "PBEsol": 108.0, "LDA": 94.0, "HSE06": 213.0}], "agreement": {"margin": 2.0, "all methods": {"on_each_member's_sign": {"agree": 2, "disagree": 0}, "on_each_pair's_order": {"agree": 1, "disagree": 0}}, "r²SCAN against r²SCAN+rVV10": {"on_each_member's_sign": {"agree": 2, "disagree": 0}, "on_each_pair's_order": {"agree": 1, "disagree": 0}, "mean_difference": 29.5, "mean_absolute_difference_as_percent_of_the_mean_size": 12.9, "mean_absolute_difference_in_changes_between_members_as_percent_of_their_mean_size": 37.9}, "PBEsol against r²SCAN+rVV10": {"on_each_member's_sign": {"agree": 2, "disagree": 0}, "on_each_pair's_order": {"agree": 1, "disagree": 0}, "mean_difference": -83.5, "mean_absolute_difference_as_percent_of_the_mean_size": 36.5, "mean_absolute_difference_in_changes_between_members_as_percent_of_their_mean_size": 155.2}, "LDA against r²SCAN+rVV10": {"on_each_member's_sign": {"agree": 2, "disagree": 0}, "on_each_pair's_order": {"agree": 1, "disagree": 0}, "mean_difference": -92.0, "mean_absolute_difference_as_percent_of_the_mean_size": 40.3, "mean_absolute_difference_in_changes_between_members_as_percent_of_their_mean_size": 193.1}, "HSE06 against r²SCAN+rVV10": {"on_each_member's_sign": {"agree": 2, "disagree": 0}, "on_each_pair's_order": {"agree": 1, "disagree": 0}, "mean_difference": -1.5, "mean_absolute_difference_as_percent_of_the_mean_size": 0.7, "mean_absolute_difference_in_changes_between_members_as_percent_of_their_mean_size": 3.4}}}, {"quantity": "the barrier to uniform reversal with the lattice held, in meV per cell", "methods_and_checks": ["Plane-wave PAW DFT in VASP, for free-standing layers with static nuclei, each in its method's own structure. Any values in HSE06 or the RPA are instead single points on the r²SCAN+rVV10 structures. Each layer's type of structure is assumed, and it may never have been made in that form. The layer has two puckered planes, in a rectangular cell of 4 atoms. Its polar shift is the metals' along x (armchair), against the chalcogens that they face across the layer. The barrier is the top of the path over the polar form, with that form's lattice held. A free lattice could instead turn its polar axis by way of the form with the shift along the diagonal, which lies far lower. Polarisations, energies and gaps weren't checked against measurements. r²SCAN+rVV10's polar displacements are 21% off those measured in bulk crystals."], "members": [{"member": "PbSnSSe (Sn and S above, Pb and Se below)", "note": "In r²SCAN+rVV10 another form lies lower.", "r²SCAN+rVV10": 63.67, "r²SCAN": 87.42, "PBEsol": 18.8, "LDA": 15.55, "HSE06": 62.98}, {"member": "PbSnS₂ (Sn and S above, Pb and S below)", "note": "Its own record lists a doubt.", "r²SCAN+rVV10": 23.63, "r²SCAN": 42.17, "LDA": 1.0, "HSE06": 23.64}], "agreement": {"margin": 0.5, "all methods": {"on_each_member's_sign": {"agree": 2, "disagree": 0}, "on_each_pair's_order": {"agree": 1, "disagree": 0}}, "r²SCAN against r²SCAN+rVV10": {"on_each_member's_sign": {"agree": 2, "disagree": 0}, "on_each_pair's_order": {"agree": 1, "disagree": 0}, "mean_difference": 21.1, "mean_absolute_difference_as_percent_of_the_mean_size": 48.4, "mean_absolute_difference_in_changes_between_members_as_percent_of_their_mean_size": 13.0}, "LDA against r²SCAN+rVV10": {"on_each_member's_sign": {"agree": 2, "disagree": 0}, "on_each_pair's_order": {"agree": 1, "disagree": 0}, "mean_difference": -35.4, "mean_absolute_difference_as_percent_of_the_mean_size": 81.0, "mean_absolute_difference_in_changes_between_members_as_percent_of_their_mean_size": 63.7}, "HSE06 against r²SCAN+rVV10": {"on_each_member's_sign": {"agree": 2, "disagree": 0}, "on_each_pair's_order": {"agree": 1, "disagree": 0}, "mean_difference": -0.34, "mean_absolute_difference_as_percent_of_the_mean_size": 0.8, "mean_absolute_difference_in_changes_between_members_as_percent_of_their_mean_size": 1.7}}}, {"quantity": "the energy with no polar shift over the polar form's, on that form's lattice, in meV per cell", "methods_and_checks": ["Plane-wave PAW DFT in VASP, for free-standing layers with static nuclei, each in its method's own structure. Any values in HSE06 or the RPA are instead single points on the r²SCAN+rVV10 structures. Each layer's type of structure is assumed, and it may never have been made in that form. The layer has two puckered planes, in a rectangular cell of 4 atoms. Its polar shift is the metals' along x (armchair), against the chalcogens that they face across the layer. The barrier is the top of the path over the polar form, with that form's lattice held. A free lattice could instead turn its polar axis by way of the form with the shift along the diagonal, which lies far lower. Polarisations, energies and gaps weren't checked against measurements. r²SCAN+rVV10's polar displacements are 21% off those measured in bulk crystals."], "members": [{"member": "PbSnSSe (Sn and S above, Pb and Se below)", "note": "In r²SCAN+rVV10 another form lies lower.", "r²SCAN+rVV10": 105.54, "r²SCAN": 136.97, "PBEsol": 37.07, "LDA": 30.49, "HSE06": 101.71}, {"member": "PbSnS₂ (Sn and S above, Pb and S below)", "note": "Its own record lists a doubt.", "r²SCAN+rVV10": 36.0, "r²SCAN": 59.9, "PBEsol": 2.97, "LDA": 1.41, "HSE06": 35.42}], "agreement": {"margin": 0.5, "all methods": {"on_each_member's_sign": {"agree": 2, "disagree": 0}, "on_each_pair's_order": {"agree": 1, "disagree": 0}}, "r²SCAN against r²SCAN+rVV10": {"on_each_member's_sign": {"agree": 2, "disagree": 0}, "on_each_pair's_order": {"agree": 1, "disagree": 0}, "mean_difference": 27.7, "mean_absolute_difference_as_percent_of_the_mean_size": 39.1, "mean_absolute_difference_in_changes_between_members_as_percent_of_their_mean_size": 10.8}, "PBEsol against r²SCAN+rVV10": {"on_each_member's_sign": {"agree": 2, "disagree": 0}, "on_each_pair's_order": {"agree": 1, "disagree": 0}, "mean_difference": -50.8, "mean_absolute_difference_as_percent_of_the_mean_size": 71.7, "mean_absolute_difference_in_changes_between_members_as_percent_of_their_mean_size": 51.0}, "LDA against r²SCAN+rVV10": {"on_each_member's_sign": {"agree": 2, "disagree": 0}, "on_each_pair's_order": {"agree": 1, "disagree": 0}, "mean_difference": -54.8, "mean_absolute_difference_as_percent_of_the_mean_size": 77.5, "mean_absolute_difference_in_changes_between_members_as_percent_of_their_mean_size": 58.2}, "HSE06 against r²SCAN+rVV10": {"on_each_member's_sign": {"agree": 2, "disagree": 0}, "on_each_pair's_order": {"agree": 1, "disagree": 0}, "mean_difference": -2.21, "mean_absolute_difference_as_percent_of_the_mean_size": 3.1, "mean_absolute_difference_in_changes_between_members_as_percent_of_their_mean_size": 4.7}}}, {"quantity": "the polar shift along x, in Å", "methods_and_checks": ["Plane-wave PAW DFT in VASP, for free-standing layers with static nuclei, each in its method's own structure. Any values in HSE06 or the RPA are instead single points on the r²SCAN+rVV10 structures. Each layer's type of structure is assumed, and it may never have been made in that form. The layer has two puckered planes, in a rectangular cell of 4 atoms. Its polar shift is the metals' along x (armchair), against the chalcogens that they face across the layer. The barrier is the top of the path over the polar form, with that form's lattice held. A free lattice could instead turn its polar axis by way of the form with the shift along the diagonal, which lies far lower. Polarisations, energies and gaps weren't checked against measurements. r²SCAN+rVV10's polar displacements are 21% off those measured in bulk crystals."], "members": [{"member": "PbSnSSe (Sn and S above, Pb and Se below)", "note": "In r²SCAN+rVV10 another form lies lower.", "r²SCAN+rVV10": 0.323, "r²SCAN": 0.366, "PBEsol": 0.225, "LDA": 0.21}, {"member": "PbSnS₂ (Sn and S above, Pb and S below)", "note": "Its own record lists a doubt.", "r²SCAN+rVV10": 0.263, "r²SCAN": 0.319, "PBEsol": 0.12, "LDA": 0.099}], "agreement": {"margin": 0.01, "all methods": {"on_each_member's_sign": {"agree": 2, "disagree": 0}, "on_each_pair's_order": {"agree": 1, "disagree": 0}}, "r²SCAN against r²SCAN+rVV10": {"on_each_member's_sign": {"agree": 2, "disagree": 0}, "on_each_pair's_order": {"agree": 1, "disagree": 0}, "mean_difference": 0.0495, "mean_absolute_difference_as_percent_of_the_mean_size": 16.9, "mean_absolute_difference_in_changes_between_members_as_percent_of_their_mean_size": 21.7}, "PBEsol against r²SCAN+rVV10": {"on_each_member's_sign": {"agree": 2, "disagree": 0}, "on_each_pair's_order": {"agree": 1, "disagree": 0}, "mean_difference": -0.121, "mean_absolute_difference_as_percent_of_the_mean_size": 41.1, "mean_absolute_difference_in_changes_between_members_as_percent_of_their_mean_size": 75.0}, "LDA against r²SCAN+rVV10": {"on_each_member's_sign": {"agree": 2, "disagree": 0}, "on_each_pair's_order": {"agree": 1, "disagree": 0}, "mean_difference": -0.139, "mean_absolute_difference_as_percent_of_the_mean_size": 47.3, "mean_absolute_difference_in_changes_between_members_as_percent_of_their_mean_size": 85.0}}}, {"quantity": "the gap, in eV", "methods_and_checks": ["Plane-wave PAW DFT in VASP, for free-standing layers with static nuclei, each in its method's own structure. Any values in HSE06 or the RPA are instead single points on the r²SCAN+rVV10 structures. Each layer's type of structure is assumed, and it may never have been made in that form. The layer has two puckered planes, in a rectangular cell of 4 atoms. Its polar shift is the metals' along x (armchair), against the chalcogens that they face across the layer. The barrier is the top of the path over the polar form, with that form's lattice held. A free lattice could instead turn its polar axis by way of the form with the shift along the diagonal, which lies far lower. Polarisations, energies and gaps weren't checked against measurements. r²SCAN+rVV10's polar displacements are 21% off those measured in bulk crystals."], "members": [{"member": "PbSnSSe (Sn and S above, Pb and Se below)", "note": "In r²SCAN+rVV10 another form lies lower.", "r²SCAN+rVV10": 1.669, "r²SCAN": 1.703, "PBEsol": 1.174, "LDA": 1.11, "HSE06": 1.916}, {"member": "PbSnS₂ (Sn and S above, Pb and S below)", "note": "Its own record lists a doubt.", "r²SCAN+rVV10": 1.783, "r²SCAN": 1.86, "PBEsol": 1.277, "LDA": 1.246, "HSE06": 2.093}], "agreement": {"margin": 0.02, "all methods": {"on_each_member's_sign": {"agree": 2, "disagree": 0}, "on_each_pair's_order": {"agree": 1, "disagree": 0}}, "r²SCAN against r²SCAN+rVV10": {"on_each_member's_sign": {"agree": 2, "disagree": 0}, "on_each_pair's_order": {"agree": 1, "disagree": 0}, "mean_difference": 0.0555, "mean_absolute_difference_as_percent_of_the_mean_size": 3.2, "mean_absolute_difference_in_changes_between_members_as_percent_of_their_mean_size": 37.7}, "PBEsol against r²SCAN+rVV10": {"on_each_member's_sign": {"agree": 2, "disagree": 0}, "on_each_pair's_order": {"agree": 1, "disagree": 0}, "mean_difference": -0.501, "mean_absolute_difference_as_percent_of_the_mean_size": 29.0, "mean_absolute_difference_in_changes_between_members_as_percent_of_their_mean_size": 9.6}, "LDA against r²SCAN+rVV10": {"on_each_member's_sign": {"agree": 2, "disagree": 0}, "on_each_pair's_order": {"agree": 1, "disagree": 0}, "mean_difference": -0.548, "mean_absolute_difference_as_percent_of_the_mean_size": 31.7, "mean_absolute_difference_in_changes_between_members_as_percent_of_their_mean_size": 19.3}, "HSE06 against r²SCAN+rVV10": {"on_each_member's_sign": {"agree": 2, "disagree": 0}, "on_each_pair's_order": {"agree": 1, "disagree": 0}, "mean_difference": 0.278, "mean_absolute_difference_as_percent_of_the_mean_size": 16.1, "mean_absolute_difference_in_changes_between_members_as_percent_of_their_mean_size": 55.3}}}]}